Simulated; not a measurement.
{"property": "segregation of a dopant, solute or vacancy to a planar fault", "host": "Ru", "host_structure": "hcp", "fault": "I2 stacking fault on (0 0 0 1)", "guest": "Mo on a site of Ru", "series": ["Guests on sites of Ru at the I2 stacking fault on (0 0 0 1) in hcp Ru"], "definition": "A segregation energy is that of the cell with the guest at a site, less that with it at the reference, 11.8 Å from the fault's middle. A negative one means that the fault binds the guest.", "method": "r²SCAN, with plane waves and PAW, in a fixed periodic cell of 144 sites, in which the faults lie 26 Å apart and the guest 9.4 Å from its images. The learned potential PET-MAD, which knows no charge, relaxed 15 starts, with the guest or its neighbours pushed off each site. r²SCAN relaxed every atom, from each ideal site, keeping each start's symmetry. The plane waves faded out smoothly about a cutoff of 450 eV, with Gaussian smearing of 0.2 eV, and energies are taken to zero width. It was relaxed on 4×4×1 k-points, and its energy is on 7×7×2. The DFT code's search for lower electronic states ran on each final structure, on the coarser mesh, and included magnetic ones. PBEsol and RPBE repeated the main sites as single points on r²SCAN's structures, at 360 and 360 eV. The structures were scaled by 0.996 for PBEsol and 1.011 for RPBE, which brings the pure host to that functional's own volume. There is no spin–orbit coupling, and no vibration or temperature. Neighbours are listed out to 3.22 Å, or to 1.22 times the nearest one's distance if that is more.", "known_errors": "No segregation energy has been checked directly. The changes that they imply in an intrinsic fault's energy missed their check against four measured alloys of Cu and Ag, with 5 to 10% of solute: all fell, as measured, but the median error was 75% (8 mJ/m²), and the three of Cu fell too far. Wider or longer cells, or denser k-meshes, moved the energies of ten substitutional solutes in nonmagnetic elemental metals by 0.005 eV (5%) on average, and at most by 0.02. Larger cells weren't tried in compounds. A search with three times the starts and no symmetry changed one of 13 cases drawn at random, none of them an interstitial, by over 0.01 eV. That was Ni in TiN, by 0.06, which can leave its site in several directions. A metal's expansion is an estimate, corrected by the finer mesh's stress and a guessed stiffness, and can differ by 0.05 Å from its relaxed structure's.", "segregation_energy_on_the_site_nearest_the_fault's_middle_eV": {"r2SCAN": -0.05, "PBEsol": -0.047, "RPBE": -0.037}, "agreement": "The methods agree on the sign. They span 0.013, or 29% of their mean size.", "sites": [{"height_ang": -1.11, "segregation_energy_eV": {"r2SCAN": -0.05, "PBEsol": -0.047, "RPBE": -0.037}, "r2SCAN": {"without_the_guest": {"stacking": "cubic", "neighbours_ang": "3 Ru at 2.643, 6 Ru at 2.704, 3 Ru at 2.720", "bader_charge_e": -0.01}, "neighbours_ang": "1 Ru at 2.652, 2 Ru at 2.663, 6 Ru at 2.717, 2 Ru at 2.722, 1 Ru at 2.739", "move_off_the_site_ang": 0.02, "bader_charge_e": 0.83, "segregation_on_the_coarser_mesh_eV": -0.043}}, {"height_ang": -3.25, "segregation_energy_eV": {"r2SCAN": -0.026, "PBEsol": -0.022, "RPBE": -0.024}, "r2SCAN": {"without_the_guest": {"stacking": "hexagonal", "neighbours_ang": "3 Ru at 2.627, 3 Ru at 2.643, 6 Ru at 2.704", "bader_charge_e": 0.01}, "neighbours_ang": "4 Ru at 2.644, 2 Ru at 2.657, 6 Ru at 2.713", "move_off_the_site_ang": 0.01, "bader_charge_e": 0.86, "segregation_on_the_coarser_mesh_eV": -0.031}}, {"height_ang": -5.36, "segregation_energy_eV": {"r2SCAN": -0.023}, "r2SCAN": {"without_the_guest": {"stacking": "hexagonal", "neighbours_ang": "3 Ru at 2.627, 3 Ru at 2.648, 6 Ru at 2.704", "bader_charge_e": 0.0}, "neighbours_ang": "3 Ru at 2.632, 3 Ru at 2.665, 6 Ru at 2.713", "move_off_the_site_ang": 0.01, "bader_charge_e": 0.85, "segregation_on_the_coarser_mesh_eV": -0.023}}, {"height_ang": -9.63, "segregation_energy_eV": {"r2SCAN": 0.012}, "r2SCAN": {"without_the_guest": {"stacking": "hexagonal", "neighbours_ang": "6 Ru at 2.643, 6 Ru at 2.704", "bader_charge_e": 0.0}, "neighbours_ang": "6 Ru at 2.652, 6 Ru at 2.715", "move_off_the_site_ang": 0.0, "bader_charge_e": 0.85, "segregation_on_the_coarser_mesh_eV": 0.012}}, {"height_ang": -11.76, "role": "the reference", "stands_at_eV": 0.0, "r2SCAN": {"without_the_guest": {"stacking": "hexagonal", "neighbours_ang": "6 Ru at 2.641, 6 Ru at 2.704", "bader_charge_e": 0.0}, "neighbours_ang": "4 Ru at 2.649, 2 Ru at 2.654, 6 Ru at 2.714", "move_off_the_site_ang": 0.0, "bader_charge_e": 0.85}}], "change_in_the_fault's_energy_for_each_percent_of_those_sites_mJ_per_m2": {"about": "It's an estimate for dilute guests spread at random, with no segregation. One part sums the energies on the 6 atomic planes of Ru nearest the fault, and is uncertain by about 1.8, from the reference alone. The other is from the fault's own stress, as each per cent changes the lattice by +0.049%, taken as alike along all axes.", "r2SCAN": -3.3, "its_parts": {"from_the_sites": -5.0, "from_the_lattice": 1.7}}, "relaxation_volume_at_the_reference_from_the_cell's_pressure_r2SCAN_ang3": 2.0, "clean_fault_r2SCAN": {"energy_mJ_per_m2": 661, "expansion_along_the_normal_ang": 0.08, "volume_for_each_site_ang3": 13.54}, "perfect_crystal_r2SCAN": {"space_group": "P6_3/mmc (194)", "unstrained_cell_to_which_the_indices_refer": {"a_ang": 2.704, "b_ang": 2.704, "c_ang": 4.263, "alpha": 90.0, "beta": 90.0, "gamma": 120.0}, "bulk_modulus_at_fixed_shape_and_sites_GPa": 338}, "structures_r2SCAN": {"about": "The atoms are those nearest the guest, in Å from it, with z along the fault's normal.", "cell_ang": [[8.113, -4.684, 0.0], [0.0, 9.368, 0.0], [-1.352, -0.781, 25.654]], "at_a_height_of_-1.11_ang": ["Mo 0.000 0.000 0.000", "Ru -1.342 -0.775 -2.152", "Ru 0.013 1.572 -2.150", "Ru 1.368 -0.775 -2.150", "Ru -1.357 -2.352 -0.010", "Ru -2.716 0.001 -0.010", "Ru 1.361 -2.352 -0.010", "Ru -1.356 2.355 -0.010", "Ru 1.359 2.354 -0.010", "Ru 2.719 0.000 -0.010", "Ru 0.022 -1.562 2.229", "Ru -1.342 0.800 2.229", "Ru 1.380 0.797 2.228", "Ru 0.013 -3.111 -2.142", "Ru -2.688 1.567 -2.142", "Ru 2.714 1.567 -2.142", "Ru -2.680 -1.547 2.220", "Ru 2.719 -1.547 2.219", "Ru 0.019 3.128 2.219", "Ru 0.011 0.006 -4.254", "Ru -1.344 -0.776 4.357", "Ru 0.009 1.567 4.359", "Ru 1.362 -0.776 4.359", "Ru -1.339 3.911 -2.149", "Ru 2.718 -3.115 -2.149", "Ru 4.069 -0.773 -2.149", "Ru 1.365 3.911 -2.149", "Ru -1.323 -3.888 2.221", "Ru -4.029 0.798 2.221", "Ru -4.054 -2.340 -0.013"], "at_the_reference": ["Mo 0.000 0.000 0.000", "Ru 1.358 0.784 2.134", "Ru -0.001 -1.570 2.134", "Ru -1.360 0.784 2.134", "Ru 1.354 0.782 -2.140", "Ru -0.004 -1.572 -2.139", "Ru -1.363 0.782 -2.139", "Ru 1.351 2.354 -0.003", "Ru 2.714 -0.007 -0.003", "Ru -1.363 -2.347 -0.003", "Ru 1.362 -2.347 -0.003", "Ru -2.714 -0.007 -0.003", "Ru -1.351 2.353 -0.003", "Ru 2.702 -1.562 2.127", "Ru -0.001 3.121 2.127", "Ru 2.698 -1.564 -2.133", "Ru -0.005 3.118 -2.133", "Ru -2.705 -1.562 2.127", "Ru -2.708 -1.563 -2.133", "Ru 0.001 0.001 4.252", "Ru -0.004 -0.002 -4.254", "Ru 2.700 3.119 -2.135", "Ru 4.051 0.779 -2.135", "Ru 1.349 -3.904 2.130", "Ru -2.707 3.121 2.130", "Ru -1.352 -3.904 2.129", "Ru -4.057 0.782 2.129", "Ru 1.346 -3.906 -2.135", "Ru -2.710 3.119 -2.135", "Ru 4.056 2.342 -0.003"]}, "run_times": ["r²SCAN relaxation of the perfect crystal, in the DFT code (2 atoms): 19 s on 8 vCPUs (AMD EPYC).", "r²SCAN relaxation of a fault, with single points of it and of the perfect crystal, in the DFT code (12 atoms): 246 s on 16 vCPUs (AMD EPYC).", "a search of a guest's sites and forms on the learned potential PET-MAD (144 atoms): 44 s on 16 vCPUs (Intel Xeon).", "r²SCAN runs of the wide cell without a guest, in the DFT code, 2 runs (144 atoms): 128 to 395 s each on 16 vCPUs (AMD EPYC).", "r²SCAN relaxation and single point of a guest at one site, in the DFT code, 5 runs (144 atoms): 1,886 to 2,693 s each on 16 vCPUs (AMD EPYC).", "PBEsol search for the perfect crystal's volume, in the DFT code (2 atoms): 7 s on 8 vCPUs (AMD EPYC).", "PBEsol single points on r²SCAN's structures, in the DFT code, 3 runs (144 atoms): 776 to 823 s each on 16 vCPUs (AMD EPYC).", "RPBE search for the perfect crystal's volume, in the DFT code (2 atoms): 9 s on 8 vCPUs (AMD EPYC).", "RPBE single points on r²SCAN's structures, in the DFT code, 3 runs (144 atoms): 819 to 957 s each on 16 vCPUs (AMD EPYC)."]}